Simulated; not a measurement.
{"formula": "Li3OsO4", "space_group": "P2/c", "property": "refractive index and optical absorption", "method": {"name": "r²SCAN by independent particles, moved to HSE06's gap, without excitons, local fields, phonons or spin–orbit coupling", "program": "dft", "known_error": "We have no test on magnets, and in our tests on 54 other crystals with direct gaps over 1.2 eV, it missed the refractive index measured below the gap by 3% on average."}, "notes": ["In a magnet one shift for all transitions is crude, and those within an ion's own shell, which colour many such crystals, are missing. If p, d or f levels of Os form a band edge, spin–orbit coupling mixes them, which can brighten a weak or forbidden transition, though not one that parity forbids.", "Spin–orbit coupling, which is left out, may change the gap and this spectrum.", "The onsets share the error of HSE06's gap. In our one test on a magnet of a 4d or 5d metal HSE06's gap was about 2 eV wider than the measured one, and in 44 magnetic insulators of 3d metals it missed by 0.7 eV on average.", "The remaining notes are on the crystal's structure and ground state.", "With spin–orbit coupling a gap in r²SCAN is usually too narrow, so it needn't be nearer the real one than the gap without.", "The magnetic orders were compared without spin–orbit coupling, which is strong on Os, and can change which is lowest.", "r²SCAN can choose the wrong magnetic order, or give one to a crystal that really has none."], "caution": "The crystal's structure or ground state is in some doubt; see the notes after the results.", "structure": {"cell": {"a": 5.088, "b": 5.909, "c": 5.105, "beta": 109.88}, "sites": [["Li", "2e", 0, 0.0949, 0.25], ["Li", "2e", 0, 0.6392, 0.25], ["Li", "2f", 0.5, 0.8834, 0.25], ["Os", "2f", 0.5, 0.3575, 0.25], ["O", "4g", 0.2575, 0.1376, 0.0186], ["O", "4g", 0.2742, 0.39, 0.4963]], "relaxed_in": "r²SCAN", "starting_structure": "a calculated one from the Open Quantum Materials Database"}, "values": {"refractive_index_at_long_wavelengths": 2.19, "electronic_permittivity": 4.78, "refractive_index_at_589_nm": 2.34, "refractive_index_at_589_nm_by_polarisation": {"nearly perpendicular to the bc plane": 2.21, "along b": 2.36, "at 6° from c": 2.44}, "birefringence_at_long_wavelengths": 0.158, "birefringence_at_589_nm": 0.23, "abbe_number": null, "onset_of_direct_absorption_at_1_per_μm_eV": 2.75, "onset_above_band_gap_eV": 0.04, "onset_of_direct_absorption_at_10_per_μm_eV": 2.81, "direct_absorption_at_589_nm_per_μm": 0, "efficiency_of_an_ideal_solar_cell_0.5_μm_thick_by_direct_absorption_percent": 7.7}, "ground_state": {"method": "r²SCAN", "program": "dft", "energy_above_hull_meV_per_atom": 9, "magnetic_order": "antiferromagnetic"}, "notes_on_the_results": {"notes": ["Every transition is moved up by 1.25 eV, which makes the least direct gap 2.72 eV, as in HSE06. That is also its band gap.", "The transition across r²SCAN's least direct gap is forbidden or nearly so: its Kane energy 2|p|²/m is under 0.01 eV. No transition at that point up to 3.0 eV higher has a mean Kane energy of 1 eV. But absorption is strong just above that gap, so the transition across the least direct gap doesn't describe the edge.", "The polarisations' onsets lie close together: their spread, from where one reaches 1 per μm to where all do, is 0.02 eV.", "Up to 10 eV, the mean ε₂, smoothed by 0.1 eV, has peaks of 3.9 at 3.0 eV, 5.3 at 5.1 eV and 6.6 at 9.1 eV.", "The mean index rises by 0.2244 from 656 to 486 nm, for an Abbe number of 6.0, which doesn't count, since the crystal absorbs at or near those wavelengths.", "Sunlight (AM1.5G) offers 3.8 mA/cm² above the band gap of 2.72 eV, of which a film 500 nm thick on a mirror, with no reflection at its front, absorbs 3.5. With only the radiative loss of a perfect absorber with that gap, a film's efficiency would be 7.7%.", "The remaining notes are on the crystal's structure and ground state.", "The crystal lies 9 meV per atom above another structure of this formula, one from our own calculations in space group P-1.", "Without a U, the gap in r²SCAN of a compound with moments on an open d shell can be several times too narrow."]}, "run_times": {"this_property": ["HSE06 single point with band energies (32 atoms, 24 k-points, bands at 6 k-points, spin-polarised): 75 s on 16 vCPUs (Intel Xeon).", "r²SCAN single point with independent-particle optics (32 atoms, 144 k-points, 72-point k-mesh for the optics, 192 bands, k·p interpolation between the k-points, spin-polarised): 2.0 min on 16 vCPUs (Intel Xeon).", "r²SCAN single point with independent-particle optics (32 atoms, 144 k-points, 1 k-point for the optics, 59 empty bands, spin-polarised): 24 s on 16 vCPUs (Intel Xeon).", "Together these used 59 vCPU-minutes."]}}